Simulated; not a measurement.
{"formula": "RuSi", "space_group": "Pm-3m", "property": "a calculation that gave no result", "of": {"calculation": "a search for hops in a learned potential", "settings": {"ion": "Ru", "by": "vacancy"}}, "method": {"name": "a search for hops in a learned potential, for the crystal as relaxed in r²SCAN", "program": "UPET 0.3.1, and the DFT code"}, "notes": ["The remaining notes are on the crystal's structure and ground state.", "A real form can lie above another if it is made at high pressure or temperature. DFT can also misrank two forms, as r²SCAN puts rutile above anatase, and hcp Co above bcc."], "structure": {"cell": {"a": 2.913}, "sites": [["Ru", "1a", 0, 0, 0], ["Si", "1b", 0.5, 0.5, 0.5]], "relaxed_in": "r²SCAN", "starting_structure": "a calculated one from the Materials Project"}, "ground_state": {"method": "r²SCAN", "program": "dft", "energy_above_hull_meV_per_atom": 10, "magnetic_order": "none"}, "notes_on_the_results": {"notes": ["No barrier is given for Ru by vacancies, since the lowest path that was found between Ru's own sites needs a hop of 2.91 Å, while Si's lie 2.52 Å from them, so that a cycle of jumps through those, which isn't tried, may be lower. So DFT had no sound path to calculate. The search ran in the learned potential PET-MAD, in a supercell of 54 atoms that repeats every 8.7 Å, with the crystal's lattice held. The vacancy and its saddles were then relaxed again in a cell of 216 atoms (15.1 Å), whose energies are given. Energies are counted from the vacancy's lowest form. The lowest hop is one of 2.91 Å along ⟨100⟩, with its saddle at 2.86 eV. Of 2 candidate hops, 1 was followed to a saddle. As the potential relaxes them, without DFT, the hops that it followed to a saddle cross the crystal in all three directions at 2.86 eV, which fails a check and may be far off. That figure doesn't count as a value. Every barrier, place, length and energy here, but the perfect crystal's, comes from structures that the learned potential relaxed and DFT didn't. Within one search, any second potential only recalculates the energies, with no atom moved, and its figures aren't given here.", "The remaining notes are on the crystal's structure and ground state.", "The crystal lies 10 meV per atom above another structure of this formula, one from the Materials Project in space group P2_13."]}, "run_times": {"this_calculation": ["The learned potential PET-MAD, relaxations and nudged elastic bands for a vacancy's hops, then single points of the smaller cell in PET-OMat (53 atoms, at least 1 path, minima and saddles relaxed again with 215 atoms): 99 s on 16 vCPUs (Intel Xeon)."]}}